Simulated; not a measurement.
{"formula": "Bi12SiO20", "space_group": "I23", "property": "the gap in a hybrid whose exact exchange follows the crystal's screening at every distance", "method": {"name": "a range-separated dielectric-dependent hybrid, starting from the crystal as relaxed in r²SCAN", "program": "dft", "run_in": "DD-RSH-CAM with spin–orbit coupling", "in_general": "DD-RSH-CAM (Chen et al., 2018, Phys. Rev. Materials 2, 073803) has full exact exchange at short range, and at long range a share 1/ε∞, by r²SCAN. Elements beyond Ni bring spin–orbit coupling, except beside some lanthanides. Zero-point motion is omitted. On 37 semiconductors without O or Cu, at measured cells, its mean error was 0.16 eV, and plain HSE06's 0.22. Many oxides' gaps are 0.5 to 1 eV too wide. The DFT code gives the permittivity, the screening and the levels. Our own scripts fit the range, and find the band edges, taking levels between the k-mesh's points from a like hybrid of shorter range."}, "notes": ["The DFT code calculated the crystal as relaxed in r²SCAN, with no atom moved, and made its orbitals self-consistent in the dielectric-dependent hybrid DD-RSH-CAM. Here its share of exact exchange falls from 100% at short range to 17.7% at long range, and the rest is PBE's. The share is half way down when two electrons are 0.37 Å apart.", "The share at long range is the inverse of the electronic permittivity, which by perturbation theory in r²SCAN is 5.65."], "values": {"band_gap_by_DD-RSH-CAM_in_eV": 3.91, "excess_of_the_least_direct_gap_over_the_band_gap_by_DD-RSH-CAM_in_eV": 0.27, "electronic_permittivity_by_r²SCAN": 5.65, "inverse_range_of_the_screening_in_Å⁻¹": 1.3}, "structure": {"cell": {"a": 10.147}, "sites": [["Bi", "24f", 0.0162, 0.1759, 0.3178], ["Si", "2a", 0, 0, 0], ["O", "8c", 0.1972, 0.1972, 0.1972], ["O", "8c", 0.4061, 0.4061, 0.4061], ["O", "24f", 0.0136, 0.3667, 0.7503]], "relaxed_in": "r²SCAN", "starting_structure": "a measured one from the Crystallography Open Database"}, "notes_on_the_results": {"notes": ["The inverse range, μ = 1.30 Å⁻¹, is fitted to the screening, as calculated at 1204 wavevectors in the random-phase approximation on r²SCAN's bands.", "Band gap in DD-RSH-CAM, with spin–orbit coupling: 3.91 eV, indirect, from a point near k = (0.03, 0.03, 0) to a point near k = (0.66, 0, 0). The least direct gap is 4.18 eV, at a point near k = (0.6, 0, 0). Without the coupling the band gap is 4.26 eV. The change that the coupling makes was found on a coarser k-mesh. Here k is in the reciprocal axes of the conventional cell."]}, "run_times": {"this_calculation": ["r²SCAN DFPT permittivity and Born charges with their ground state (33 atoms, 3×3×3 k-mesh, 4×4×4 k-mesh for the field's response in a reduced basis): 5.5 min on 16 vCPUs (Intel Xeon).", "RPA@r²SCAN dielectric matrix at one q-point with its ground state (33 atoms, 1 k-point, 2,179 empty bands, 100 eV screening cutoff): 74 s on 16 vCPUs (AMD EPYC).", "DD-RSH-CAM single point, 2 runs (33 atoms): 89 s (2×2×2 k-mesh) and 1.8 min (3×3×3 k-mesh) on 16 vCPUs (Intel Xeon).", "DD-RSH-CAM's screened stand-in single point with band energies, 2 runs (33 atoms): 2.4 min (2×2×2 k-mesh, bands at 2 k-points) and 2.5 min (3×3×3 k-mesh, bands at 4 k-points) on 16 vCPUs (AMD EPYC).", "r²SCAN+SOC single point with band energies (33 atoms, 3×3×3 k-mesh, with a search for the band edges over many further k-points): 15 min on 16 vCPUs (AMD EPYC).", "DD-RSH-CAM+SOC single point (33 atoms, 2×2×2 k-mesh): 3.9 min on 32 vCPUs (AMD EPYC).", "DD-RSH-CAM's screened stand-in+SOC single point with band energies (33 atoms, 2×2×2 k-mesh, bands at 3 k-points): 13 min on 32 vCPUs (AMD EPYC).", "Together these used 17 vCPU-hours."]}}